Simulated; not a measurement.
{"formula": "BiCu6O8Br", "space_group": "Fm-3m", "property": "relaxed structure and formation energy", "method": {"name": "r²SCAN", "program": "dft", "known_error": "On oxides and halides in our tests, it missed measured formation enthalpies by 0.07 eV per atom and volumes by 1% on average. Its competing phases and elements may have used any of our builds. Put on one zero, their energies agreed within 0.13 meV per atom in nine of ten, but about one magnetic run in fifty ended in another state."}, "notes": ["A learned potential took the relaxation's first steps, and DFT finished it. No distortion of lower symmetry was looked for, except any that an order of spins or orbitals brings, so the crystal may be unstable against one.", "The values with spin–orbit coupling rest on a further run, with no atom moved and the spins started along c. All the others leave it out. In our tests on four compounds of Pb, formation energies lay 0.12 eV per atom below measured enthalpies on average without the coupling, and 0.03 below with it.", "The hull is built from a list of measured and predicted phases of these elements, in the same method. Most of those were relaxed by a learned potential and then loosely by DFT, which in a few left the potential's cell as it was.", "In our tests the cohesive energies of 22 transition metals missed by 0.4 eV per atom on average, and a compound carries its elements' errors in proportion.", "Without spin–orbit coupling, which lowers free atoms of Tl, Pb, Bi and Po, the cohesive energy is too high.", "Our list of phases has no other structure of this formula, so none was compared.", "Without a U, r²SCAN can turn an insulating oxide or halide with moments into a metal.", "r²SCAN can give a metal moments that are too large, or that the real one lacks, and can choose the wrong order."], "caution": "Some of these results are doubtful; see the notes after them.", "structure": {"cell": {"a": 9.241}, "sites": [["Bi", "4a", 0, 0, 0], ["Cu", "24d", 0, 0.25, 0.25], ["Br", "4b", 0.5, 0.5, 0.5], ["O", "32f", 0.1417, 0.1417, 0.1417]], "relaxed_in": "r²SCAN", "before_relaxation": {"source": "a calculated one, made by putting other elements into a structure from the Materials Project or the Crystallography Open Database and relaxing it with the learned potential PET-OMat", "space_group": "Fm-3m", "cell": {"a": 9.344}, "sites": [["Bi", "4a", 0, 0, 0], ["Cu", "24d", 0, 0.25, 0.25], ["Br", "4b", 0.5, 0.5, 0.5], ["O", "32f", 0.1444, 0.1444, 0.1444]]}}, "values": {"formation_energy_eV_per_atom": -0.851, "energy_above_hull_meV_per_atom": 0, "cohesive_energy_eV_per_atom": 3.96, "band_gap_eV": 0.0, "states_at_fermi_level_per_eV_per_atom": 0.05, "unenhanced_sommerfeld_coefficient_mJ_per_K2_per_mol_of_atoms": 0.11, "density_g_per_cm3": 6.72, "volume_Å3_per_atom": 12.33, "magnetic_order": "antiferromagnetic", "kind_of_order_is_decided_in_this_method": true, "net_moment_μB_per_formula_unit": 0.0, "formation_energy_with_spin_orbit_eV_per_atom": -0.821, "band_gap_with_spin_orbit_eV": 0.0, "states_at_fermi_level_with_spin_orbit_per_eV_per_atom": 0.04, "dimensions_of_bonding": 3, "is_polar": false, "nearest_neighbours_Å": {"Cu–O": 1.93, "Bi–O": 2.27, "Cu–Br": 3.27}, "neighbours": {"Bi": "8 O at 2.27 Å [BiO₈ cube]", "Cu": "4 O at 1.93 Å, 2 Bi at 3.27 Å, 8 Cu at 3.27 Å and 2 Br at 3.27 Å", "Br": "12 Cu at 3.27 Å", "O": "3 Cu at 1.93 Å and 1 Bi at 2.27 Å"}, "lowest_mixture_of_other_formulas": [{"formula": "Cu3O4", "space_group": "P2_1/c", "share_of_atoms": 0.438, "formation_energy_eV_per_atom": -0.668, "structure_is_by_analogy": true}, {"formula": "CuO", "space_group": "C2/c", "share_of_atoms": 0.375, "formation_energy_eV_per_atom": -0.771, "structure_is_from": "the Materials Project"}, {"formula": "BiOBr", "space_group": "P4/nmm", "share_of_atoms": 0.188, "formation_energy_eV_per_atom": -1.242, "structure_is_from": "the Materials Project"}], "energy_above_that_mixture_meV_per_atom": -36}, "notes_on_the_results": {"notes": ["The states at the Fermi level are averaged over about 0.1 eV. Its bands overlap so little that this average may be what gives it most of them, so they and the Sommerfeld coefficient are only rough.", "Through its 8 O, Bi shares edges with 12 Cu. Through its 2 Br and 4 O, Cu shares edges with 2 Bi and 8 Cu, and corners with 14 Cu (Cu–Br–Cu 90 to 180°).", "The formation energy is relative to rhombohedral Bi, fcc Cu, solid Br₂ and O₂ molecules.", "In its magnetic order, a distortion shifts atoms by up to 0.06 Å, which is averaged out in the structure that is given.", "It has no gap, as the valence and conduction bands overlap, by at least 0.04 eV.", "With spin–orbit coupling it has no gap, as the valence and conduction bands overlap by at least 0.02 eV. Without it there is none, as they overlap by at least 0.04 eV. The two overlaps come from different k-points, so a change in them needn't all be the coupling's."]}, "run_times": {"relaxation_and_ground_state": ["The learned potential PET-MAD, first guess at the structure, which DFT may not use (16 atoms): 11 s on 4 vCPUs (AMD EPYC).", "r²SCAN single point, 7 runs (16 atoms): from 6 s (5×5×5 k-mesh, light settings) to 38 s (5×5×5 k-mesh, spin-polarised, light settings) on 4 vCPUs, summing to 2.7 min.", "r²SCAN single point, 10 runs (spin-polarised, light settings): from 13 s (16 atoms, 5×5×5 k-mesh) to 66 s (32 atoms, 64 k-points) on 16 vCPUs (Intel Xeon), summing to 4.2 min.", "r²SCAN relaxation, 8 runs (spin-polarised): from 20 s (16 atoms, 432 k-points, 3 steps) to 83 s (32 atoms, 216 k-points, 2 steps) on 16 vCPUs, summing to 5.7 min.", "r²SCAN single point with band energies, 3 runs (32 atoms, 216 k-points, spin-polarised): from 2.0 min (bands at 6 k-points) to 4.2 min (bands at 207 k-points) on 16 vCPUs (Intel Xeon), summing to 8.4 min.", "r²SCAN single point with density of states (32 atoms, 64 k-points, 512-point k-mesh for the density of states, spin-polarised): 56 s on 16 vCPUs (Intel Xeon).", "r²SCAN+SOC single point with density of states (32 atoms, 64 k-points, 512-point k-mesh for the density of states): 2.7 min on 16 vCPUs (Intel Xeon).", "r²SCAN+SOC single point with band energies (32 atoms, 64 k-points, bands at 11 k-points): 3.1 min on 16 vCPUs (Intel Xeon).", "Together these used 6.9 vCPU-hours."]}}